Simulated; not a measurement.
{"formula": "CaPdP2O7", "space_group": "Imma", "property": "point defect", "of": {"defect": "La on Ca's site"}, "method": {"name": "HSE06 supercell at one k-point, with the atoms held where r²SCAN left them after a search in PBEsol, and corrected for its size", "program": "VASP 6.6.1, with our DFT code for the band gap and the permittivities, and pydefect 0.10.1 for the correction"}, "notes": ["Charges from +1 to −1 were calculated, in a supercell of 110 atoms whose images lie 11.5 Å apart. There, at one mean-value k-point, away from Γ, VASP relaxed ten defect structures with PBEsol, and then, with r²SCAN, the best at each charge that the defect held. A relaxation stops, often at its first step in the second functional, once it is predicted to gain under 4 meV more in the first or 8 meV in the second, and that gain is counted. One that runs out of steps may have up to 50 meV left. The size correction (after Kumagai and Oba) uses a static permittivity of 6.6 to 15.7 by axis.", "Only the nearest neighbours are listed, so longer bonds may be left out."], "caution": "Some of these results are doubtful; see the notes after them.", "values": {"host_band_gap_eV": 2.37, "stable_charges": [1, 0], "further_charges_may_be_stable": true, "transition_levels": [{"charges": "+1/0", "above_valence_band_eV": null, "below_conduction_band_eV": null}]}, "structure": {"cell": {"a": 5.873, "b": 12.963, "c": 7.26}, "sites": [["Ca", "4a", 0, 0, 0], ["Pd", "4c", 0.25, 0.25, 0.25], ["P", "8h", 0, 0.1398, 0.5616], ["O", "4e", 0, 0.25, 0.6632], ["O", "8h", 0, 0.0574, 0.7031], ["O", "16j", 0.2192, 0.1374, 0.4434]], "relaxed_in": "r²SCAN", "starting_structure": "a calculated one from the Materials Cloud three-dimensional crystals database, as copied in the data set Massive Atomic Diversity"}, "ground_state": {"method": "r²SCAN", "program": "our DFT code", "energy_above_hull_meV_per_atom": 0, "magnetic_order": "none"}, "notes_on_the_results": {"notes": ["VASP then ran HSE06 on two of the defect's structures and on the perfect cell, with the atoms held. Those are the states that were stable in r²SCAN or might become so, with any other spin that lay lowest in PBEsol but that neither of the two could hold, and the hybrid hasn't tested any other charge. The valence-band top is the perfect cell's highest level, moved by r²SCAN's step from its k-point to the true top, and the gap of 2.4 eV is HSE06's by our DFT code.", "As the Fermi level rises through the gap, the defect's charge goes from +1 to 0. (+1/0) isn't settled: at a charge of 0, not every starting structure settled in the search for a distortion that traps its electron. It isn't known whether the defect can turn negative.", "Counting from the valence-band top, the study from r²SCAN's energies, in the same gap, has (+1/0) not settled.", "At a charge of +1, it has 6 O at 2.33 to 2.51 Å, where Ca had 6 O at 2.28 to 2.46 Å.", "In HSE06 some of the charge is in a band at a charge of 0, so that state is left out.", "Where La has a partly filled d or f shell, its levels are less sure, since its structures and spins come from semilocal functionals, and a hybrid too can misplace such a shell. At a charge of −1 the extra electrons spread widely from each of the search's usual starting structures that settled in PBEsol, whose conduction band lies too low. So four distorted starting structures were relaxed again at a k-point where that band lies 0.10 eV higher. None gave a settled structure with those electrons localised in the gap. A DX centre isn't ruled out.", "These further numbers aren't settled. A state at a charge of 0 isn't counted, since some of the charge is in a band. If it is counted, then by HSE06's own states, at +1 and 0, (+1/0) lies 0.35 eV below the conduction-band bottom. The energy of so spread an electron depends on the cell. At its one k-point, the perfect crystal's lowest empty level lies 0.00 eV above the conduction-band bottom, and the electron gains up to 0.09 eV by exchange with itself.", "The remaining notes are on the crystal's structure and ground state.", "In our tests on compounds of Rh, Ir, Pd, Pt or Au with oxygen or a halogen, so narrow a gap in r²SCAN was typically 45 to 65% narrower than HSE06's, which may itself be too wide."], "on_the_method": {"known_error": "Twenty donors' levels were 0.13 eV from measured ones on average, but the eight deeper than 0.1 eV were 0.3 off and the worst 1.2."}}, "run_times": {"this_property": ["Our DFT code, r²SCAN single point (22 atoms, 32 k-points): 9 s on 4 vCPUs (AMD EPYC).", "Our DFT code, HSE06 single point with band energies (22 atoms, 75 k-points, bands at 2 k-points): 2.6 min on 16 vCPUs (AMD EPYC).", "Our DFT code, r²SCAN single point with band energies (22 atoms, 75 k-points, bands at 4 k-points): 14 s on 4 vCPUs (AMD EPYC).", "Our DFT code, r²SCAN DFPT Γ-point phonons, permittivity and Born charges with their ground state (22 atoms, 135 k-points, further k-points of its own for the field's response): 3.1 min on 16 vCPUs (AMD EPYC).", "pydefect, finite-size charge corrections, 13 runs: 2 to 3 s each on 4 vCPUs, summing to 37 s.", "Its runs, timed or not, include those on the perfect crystal, and the semilocal search for the defect's structures."]}}